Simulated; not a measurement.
{"material": "Mg₅Ga₂ on Si(111)", "family": "metallic compounds on silicon and germanium", "design": {"semiconductor": "Si", "face": "(111)", "contact": "Mg5Ga2"}, "name": "Mg₅Ga₂ on Si(111)", "semiconductor": "Si", "semiconductor_face": "(111)", "contact": "Mg5Ga2", "contact_structure": "relaxed from COD 1522852", "contact_space_group": "Ibam", "spin": "none, so any magnetic order is left out", "terminating_element": null, "segregated_element": null, "method": "Periodic cells of alternating semiconductor and contact, each with two interfaces and its own orientation of the contact, which takes the strain. The learned potential PET-MAD chose each cell's endings and arrangement. Our DFT code then relaxed all but the semiconductor's middle in r²SCAN (PAW, 480 eV). A barrier joins r²SCAN's Fermi level to the bulk's HSE06 band edges through the electrostatic potential in that middle, with spin–orbit coupling in the valence edge. It and the interface energy are means of the cell's two interfaces. The interface energy is against the bulk semiconductor and the strained contact, whose strain energy is the learned potential's, at the chemical potentials given, which are in the middle of any range that is left free, and against the pure element for any added atoms. That with no reservoir has each cell at the potentials that favour it least, of those that the two crystals allow. A relaxation has settled once its forces are under 0.12 eV/Å and the next step promises under 0.03 eV, or once they are under 0.35 eV/Å and two steps have gained under 0.03 eV.", "check_against_measurements": {"summary": "This method failed its comparison with measurements on such contacts. Against published barriers of 12 compound contacts on Si and Ge, half of them sputtered nitrides and most with one reading, it was 0.30 eV off (root mean square). The difference between two contacts was 0.36 eV off, which is worse than the 0.26 eV of predicting none, and had the right sign in only 7 of 18 pairs that differ by 0.2 eV or more. Three of the nitrides, including the worst miss, had an amorphous layer at the interface, which the calculation lacks, but it fails without them too. SiGe and interface energies are unchecked. So these values are this method's, and aren't known to be a real contact's.", "properties": {}}, "notes": ["every interface is clean and at 0 K; the search lets the outer 3 to 4 Å of each crystal mix, which for a reactive metal can take up most or all of the contact, as that may be only 11 Å thick", "the search is short and can miss the lowest arrangement, and the barriers have no image lowering or band bending", "the k-mesh is shifted to leave out the zone's centre, so states at a band's very edge aren't sampled; a negative barrier means that the Fermi level lies in the band, and its size is rough", "VASP supplied the band edges' small steps from the k-mesh to the true extrema, and the spin–orbit shift"], "electron_barrier_eV": 0.48, "hole_barrier_eV": 0.64, "hse06_band_gap_eV": 1.12, "interface_energy_J_per_m2": 0.54, "interface_energy_with_no_reservoir_J_per_m2": 0.57, "values_are": "means over the cells", "cells_without_a_result": 0, "barrier_standard_error_eV": 0.1, "barrier_standard_error_is": "from the 0.14 eV by which such a contact's cells usually scatter", "chemical_potentials_against_the_elements_eV": {"Si": 0.0, "Mg": -0.1, "Ga": -0.25}, "cells": [{"contact_face": "(010)", "contact_strains_percent": [-3.7, -4.1], "area_angstrom2": 76.9, "formula": "Ga17Mg47Si96", "electron_barrier_eV": 0.47, "hole_barrier_eV": 0.64, "interface_energy_J_per_m2": 0.5, "k_mesh": [4, 2, 1], "largest_force_eV_per_angstrom": 0.023, "relaxation_settled": true, "thickest_mixed_layer_angstrom": 0.0, "contact_atoms": 64, "contact_atoms_over_3.6_angstrom_from_the_semiconductors": 48, "structure_from_the_learned_potential": {"lattice_angstrom": [[0.0, 6.662, 0.0], [-11.539, 0.0, 0.0], [-3.607, -0.994, 41.63]], "species": ["Mg", "Mg", "Mg", "Mg", "Ga", "Ga", "Ga", "Ga", "Mg", "Mg", "Ga", "Mg", "Mg", "Mg", "Mg", "Mg", "Si", "Si", "Si", "Si", "Si", "Si", "Si", "Si", "Si", "Si", "Si", "Si", "Si", "Si", "Si", "Si", "Si", "Si", "Si", "Si", "Si", "Si", "Si", "Si", "Si", "Si", "Si", "Si", "Si", "Si", "Si", "Si", "Si", "Si", "Si", "Si", "Si", "Si", "Si", "Si", "Si", "Si", "Si", "Si", "Si", "Si", "Si", "Si", "Si", "Si", "Si", "Si", "Si", "Si", "Si", "Si", "Si", "Si", "Si", "Si", "Si", "Si", "Si", "Si", "Si", "Si", "Si", "Si", "Si", "Si", "Si", "Si", "Si", "Si", "Si", "Si", "Si", "Si", "Si", "Si", "Si", "Si", "Si", "Si", "Si", "Si", "Si", "Si", "Si", "Si", "Si", "Si", "Si", "Si", "Si", "Si", "Mg", "Mg", "Mg", "Mg", "Mg", "Mg", "Mg", "Mg", "Ga", "Ga", "Ga", "Ga", "Mg", "Mg", "Mg", "Mg", "Mg", "Mg", "Mg", "Mg", "Mg", "Mg", "Mg", "Mg", "Ga", "Ga", "Ga", "Ga", "Mg", "Mg", "Mg", "Mg", "Mg", "Mg", "Mg", "Mg", "Ga", "Ga", "Ga", "Ga", "Mg", "Mg", "Mg", "Mg", "Mg", "Mg", "Mg", "Mg"], "cartesian_positions_angstrom": [[-1.739, 3.088, -16.164], [-10.316, 1.058, -16.133], [-4.452, 1.125, -16.106], [-7.336, 3.163, -16.109], [-4.508, 3.752, -15.681], [-1.528, 0.44, -15.638], [-7.402, 0.528, -15.595], [-10.242, 3.729, -15.57], [-5.641, 5.625, -14.145], [-8.685, 5.363, -14.044], [-0.349, 2.302, -13.949], [-0.192, 5.47, -13.818], [-8.963, 2.005, -13.687], [-5.808, 2.261, -13.55], [-2.903, 3.839, -13.454], [-3.002, 0.535, -13.409], [-9.616, 5.571, -11.546], [-5.759, 5.565, -11.502], [0.003, 2.216, -11.492], [-1.916, 5.536, -11.444], [-7.649, 2.217, -11.415], [-3.848, 2.218, -11.391], [-9.601, 3.361, -10.662], [-11.516, 6.661, -10.642], [-7.687, 6.652, -10.627], [-5.76, 3.377, -10.581], [-1.901, 3.32, -10.576], [-3.855, 6.639, -10.568], [-9.616, 3.332, -8.282], [-11.527, 6.666, -8.266], [-7.695, 6.656, -8.265], [-5.769, 3.336, -8.228], [-1.911, 3.335, -8.222], [-3.837, 6.666, -8.219], [-9.608, 1.116, -7.472], [-7.701, 4.444, -7.465], [-11.524, 4.449, -7.466], [-5.775, 1.108, -7.463], [-1.907, 1.108, -7.46], [-3.841, 4.441, -7.455], [-5.77, 1.11, -5.104], [-7.693, 4.442, -5.104], [-1.923, 1.11, -5.104], [-3.846, 4.442, -5.104], [-9.616, 1.11, -5.104], [0.0, 4.442, -5.104], [-3.846, 2.221, -4.318], [-5.77, 5.552, -4.318], [0.0, 2.221, -4.318], [-1.923, 5.552, -4.318], [-7.693, 2.221, -4.318], [-9.616, 5.552, -4.318], [-3.846, 2.221, -1.963], [-5.77, 5.552, -1.963], [0.0, 2.221, -1.963], [-1.923, 5.552, -1.963], [-7.693, 2.221, -1.963], [-9.616, 5.552, -1.963], [-1.923, 3.331, -1.178], [-3.846, 6.662, -1.178], [-9.616, 3.331, -1.178], [0.0, 6.662, -1.178], [-5.77, 3.331, -1.178], [-7.693, 6.662, -1.178], [-1.923, 3.331, 1.178], [-3.846, 6.662, 1.178], [-9.616, 3.331, 1.178], [0.0, 6.662, 1.178], [-5.77, 3.331, 1.178], [-7.693, 6.662, 1.178], [0.0, 4.442, 1.963], [-1.923, 1.11, 1.963], [-7.693, 4.442, 1.963], [-9.616, 1.11, 1.963], [-3.846, 4.442, 1.963], [-5.77, 1.11, 1.963], [0.0, 4.442, 4.318], [-1.923, 1.11, 4.318], [-7.693, 4.442, 4.318], [-9.616, 1.11, 4.318], [-3.846, 4.442, 4.318], [-5.77, 1.11, 4.318], [-9.616, 5.552, 5.104], [0.0, 2.221, 5.104], [-5.77, 5.552, 5.104], [-7.693, 2.221, 5.104], [-1.923, 5.552, 5.104], [-3.846, 2.221, 5.104], [-11.543, 2.214, 7.457], [-7.699, 2.212, 7.46], [-3.85, 2.224, 7.46], [-1.917, 5.547, 7.464], [-5.784, 5.544, 7.467], [-9.621, 5.558, 7.472], [-3.85, 6.657, 8.218], [-9.622, 3.328, 8.236], [-1.921, 3.323, 8.245], [-5.78, 3.319, 8.25], [-11.547, 0.006, 8.27], [-7.695, 0.002, 8.273], [-3.857, 0.017, 10.572], [-9.625, 3.292, 10.592], [-1.917, 3.32, 10.609], [-5.793, 3.3, 10.618], [-7.705, 0.014, 10.642], [-11.546, 0.023, 10.637], [-3.859, 4.441, 11.399], [-7.722, 4.443, 11.424], [-11.524, 4.46, 11.427], [-1.957, 1.112, 11.518], [-9.628, 1.108, 11.515], [-5.756, 1.088, 11.528], [-3.765, 6.214, 13.457], [-3.786, 2.743, 13.486], [-9.566, 4.321, 13.53], [-6.492, 4.436, 13.782], [-1.056, 4.49, 13.839], [-1.16, 1.245, 14.152], [-9.571, 1.052, 14.149], [-6.429, 1.0, 14.165], [-10.985, 2.843, 15.657], [-8.09, 6.014, 15.659], [-5.263, 2.822, 15.78], [-2.295, 6.071, 15.79], [-8.113, 3.37, 16.173], [-10.944, 5.495, 16.179], [-5.125, 5.455, 16.217], [-2.436, 3.435, 16.229], [-3.775, 1.113, 17.368], [-9.538, 1.106, 17.402], [-6.66, 1.078, 17.409], [-0.88, 1.143, 17.4], [-8.101, 5.437, 18.497], [-2.327, 5.474, 18.546], [-5.22, 3.42, 18.54], [-10.974, 3.44, 18.504], [-8.104, 2.834, 19.079], [-2.329, 2.848, 19.08], [-5.209, 6.04, 19.087], [-10.983, 6.049, 19.071], [-6.66, 1.102, 20.653], [-0.888, 1.118, 20.645], [-3.773, 1.12, 20.645], [-9.544, 1.114, 20.653], [-6.661, 4.446, 21.07], [-0.887, 4.441, 21.061], [-9.544, 4.458, 21.073], [-3.774, 4.437, 21.071], [-5.222, 2.706, 22.636], [-10.989, 2.723, 22.647], [-8.087, 6.183, 22.649], [-2.332, 6.164, 22.642], [-5.186, 0.081, 23.186], [-10.992, 0.114, 23.202], [-8.109, 2.145, 23.182], [-2.324, 2.112, 23.206], [-6.664, 4.457, 24.352], [-0.887, 4.454, 24.31], [-9.546, 4.489, 24.315], [-3.772, 4.39, 24.337]]}, "structure_relaxed_in_r2scan": {"lattice_angstrom": [[0.0, 6.662, 0.0], [-11.539, 0.0, 0.0], [-3.605, -0.993, 41.611]], "species": ["Mg", "Mg", "Mg", "Mg", "Ga", "Ga", "Ga", "Ga", "Mg", "Mg", "Ga", "Mg", "Mg", "Mg", "Mg", "Mg", "Si", "Si", "Si", "Si", "Si", "Si", "Si", "Si", "Si", "Si", "Si", "Si", "Si", "Si", "Si", "Si", "Si", "Si", "Si", "Si", "Si", "Si", "Si", "Si", "Si", "Si", "Si", "Si", "Si", "Si", "Si", "Si", "Si", "Si", "Si", "Si", "Si", "Si", "Si", "Si", "Si", "Si", "Si", "Si", "Si", "Si", "Si", "Si", "Si", "Si", "Si", "Si", "Si", "Si", "Si", "Si", "Si", "Si", "Si", "Si", "Si", "Si", "Si", "Si", "Si", "Si", "Si", "Si", "Si", "Si", "Si", "Si", "Si", "Si", "Si", "Si", "Si", "Si", "Si", "Si", "Si", "Si", "Si", "Si", "Si", "Si", "Si", "Si", "Si", "Si", "Si", "Si", "Si", "Si", "Si", "Si", "Mg", "Mg", "Mg", "Mg", "Mg", "Mg", "Mg", "Mg", "Ga", "Ga", "Ga", "Ga", "Mg", "Mg", "Mg", "Mg", "Mg", "Mg", "Mg", "Mg", "Mg", "Mg", "Mg", "Mg", "Ga", "Ga", "Ga", "Ga", "Mg", "Mg", "Mg", "Mg", "Mg", "Mg", "Mg", "Mg", "Ga", "Ga", "Ga", "Ga", "Mg", "Mg", "Mg", "Mg", "Mg", "Mg", "Mg", "Mg"], "cartesian_positions_angstrom": [[-1.761, 3.067, -16.144], [-10.301, 1.047, -16.113], [-4.467, 1.128, -16.077], [-7.334, 3.168, -16.093], [-4.506, 3.758, -15.651], [-1.525, 0.402, -15.591], [-7.427, 0.523, -15.591], [-10.221, 3.742, -15.548], [-5.67, 5.622, -14.157], [-8.688, 5.377, -14.041], [-0.322, 2.286, -13.952], [-0.193, 5.454, -13.824], [-8.94, 2.028, -13.692], [-5.818, 2.257, -13.56], [-2.9, 3.821, -13.452], [-3.038, 0.498, -13.403], [-9.619, 5.574, -11.517], [-5.76, 5.567, -11.49], [-0.012, 2.22, -11.48], [-1.931, 5.526, -11.425], [-7.656, 2.219, -11.386], [-3.841, 2.209, -11.374], [-9.616, 3.358, -10.66], [-11.528, 6.658, -10.648], [-7.687, 6.647, -10.622], [-5.758, 3.374, -10.59], [-1.906, 3.314, -10.56], [-3.863, 6.631, -10.557], [-9.621, 3.333, -8.283], [-11.531, 6.669, -8.274], [-7.693, 6.658, -8.264], [-5.769, 3.336, -8.235], [-1.915, 3.339, -8.214], [-3.838, 6.672, -8.213], [-9.61, 1.114, -7.474], [-7.702, 4.441, -7.468], [-11.525, 4.45, -7.466], [-5.777, 1.109, -7.462], [-1.907, 1.109, -7.458], [-3.847, 4.443, -7.453], [-5.77, 1.11, -5.104], [-7.693, 4.442, -5.104], [-1.923, 1.11, -5.104], [-3.846, 4.442, -5.104], [-9.616, 1.11, -5.104], [0.0, 4.442, -5.104], [-3.846, 2.221, -4.318], [-5.77, 5.552, -4.318], [0.0, 2.221, -4.318], [-1.923, 5.552, -4.318], [-7.693, 2.221, -4.318], [-9.616, 5.552, -4.318], [-3.846, 2.221, -1.963], [-5.77, 5.552, -1.963], [0.0, 2.221, -1.963], [-1.923, 5.552, -1.963], [-7.693, 2.221, -1.963], [-9.616, 5.552, -1.963], [-1.923, 3.331, -1.178], [-3.846, 6.662, -1.178], [-9.616, 3.331, -1.178], [0.0, 6.662, -1.178], [-5.77, 3.331, -1.178], [-7.693, 6.662, -1.178], [-1.923, 3.331, 1.178], [-3.846, 6.662, 1.178], [-9.616, 3.331, 1.178], [0.0, 6.662, 1.178], [-5.77, 3.331, 1.178], [-7.693, 6.662, 1.178], [0.0, 4.442, 1.963], [-1.923, 1.11, 1.963], [-7.693, 4.442, 1.963], [-9.616, 1.11, 1.963], [-3.846, 4.442, 1.963], [-5.77, 1.11, 1.963], [0.0, 4.442, 4.318], [-1.923, 1.11, 4.318], [-7.693, 4.442, 4.318], [-9.616, 1.11, 4.318], [-3.846, 4.442, 4.318], [-5.77, 1.11, 4.318], [-9.616, 5.552, 5.104], [0.0, 2.221, 5.104], [-5.77, 5.552, 5.104], [-7.693, 2.221, 5.104], [-1.923, 5.552, 5.104], [-3.846, 2.221, 5.104], [-11.538, 2.216, 7.456], [-7.699, 2.212, 7.464], [-3.849, 2.22, 7.46], [-1.912, 5.549, 7.462], [-5.781, 5.544, 7.472], [-9.619, 5.559, 7.476], [-3.844, 6.652, 8.221], [-9.622, 3.33, 8.244], [-1.92, 3.321, 8.237], [-5.776, 3.312, 8.256], [-11.546, 0.007, 8.271], [-7.693, -0.002, 8.276], [-3.845, 0.036, 10.576], [-9.629, 3.293, 10.6], [-1.909, 3.33, 10.592], [-5.783, 3.302, 10.624], [-7.706, 0.013, 10.643], [-11.537, 0.035, 10.636], [-3.844, 4.452, 11.359], [-7.718, 4.435, 11.401], [-11.529, 4.469, 11.408], [-1.942, 1.133, 11.501], [-9.621, 1.109, 11.506], [-5.754, 1.079, 11.505], [-3.779, 6.204, 13.458], [-3.773, 2.803, 13.493], [-9.564, 4.341, 13.553], [-6.534, 4.436, 13.799], [-1.034, 4.474, 13.842], [-1.145, 1.243, 14.165], [-9.57, 1.055, 14.162], [-6.45, 1.016, 14.175], [-10.975, 2.843, 15.634], [-8.089, 6.022, 15.638], [-5.271, 2.813, 15.747], [-2.307, 6.088, 15.741], [-8.124, 3.368, 16.162], [-10.939, 5.499, 16.158], [-5.133, 5.442, 16.201], [-2.426, 3.453, 16.211], [-3.775, 1.113, 17.338], [-9.537, 1.108, 17.39], [-6.662, 1.073, 17.394], [-0.88, 1.147, 17.378], [-8.107, 5.452, 18.502], [-2.324, 5.501, 18.546], [-5.232, 3.392, 18.546], [-10.956, 3.429, 18.5], [-8.096, 2.848, 19.072], [-2.339, 2.862, 19.064], [-5.213, 6.019, 19.085], [-10.976, 6.046, 19.042], [-6.663, 1.102, 20.643], [-0.881, 1.116, 20.621], [-3.768, 1.11, 20.626], [-9.542, 1.11, 20.637], [-6.66, 4.444, 21.08], [-0.876, 4.444, 21.049], [-9.543, 4.456, 21.078], [-3.766, 4.426, 21.075], [-5.22, 2.689, 22.648], [-10.994, 2.711, 22.63], [-8.091, 6.193, 22.647], [-2.317, 6.175, 22.628], [-5.183, 0.052, 23.174], [-10.991, 0.101, 23.177], [-8.121, 2.166, 23.17], [-2.31, 2.13, 23.181], [-6.669, 4.463, 24.355], [-0.886, 4.454, 24.289], [-9.544, 4.489, 24.307], [-3.766, 4.389, 24.315]]}}, {"contact_face": "(011)", "contact_strains_percent": [3.8, -4.1], "area_angstrom2": 102.5, "formula": "Ga17Mg44Si129", "electron_barrier_eV": 0.48, "hole_barrier_eV": 0.64, "interface_energy_J_per_m2": 0.58, "k_mesh": [4, 2, 1], "largest_force_eV_per_angstrom": 0.057, "relaxation_settled": true, "thickest_mixed_layer_angstrom": 0.1, "contact_atoms": 61, "contact_atoms_over_3.6_angstrom_from_the_semiconductors": 39, "structure_from_the_learned_potential": {"lattice_angstrom": [[0.0, 6.662, 0.0], [-15.386, 0.0, 0.0], [5.886, -0.841, 37.612]], "species": ["Mg", "Mg", "Mg", "Mg", "Mg", "Mg", "Mg", "Mg", "Ga", "Ga", "Mg", "Ga", "Ga", "Mg", "Mg", "Mg", "Mg", "Mg", "Mg", "Mg", "Si", "Si", "Si", "Si", "Si", "Si", "Si", "Si", "Si", "Si", "Si", "Si", "Si", "Si", "Si", "Si", "Si", "Si", "Si", "Si", "Si", "Si", "Si", "Si", "Si", "Si", "Si", "Si", "Si", "Si", "Si", "Si", "Si", "Si", "Si", "Si", "Si", "Si", "Si", "Si", "Si", "Si", "Si", "Si", "Si", "Si", "Si", "Si", "Si", "Si", "Si", "Si", "Si", "Si", "Si", "Si", "Si", "Si", "Si", "Si", "Si", "Si", "Si", "Si", "Si", "Si", "Si", "Si", "Si", "Si", "Si", "Si", "Si", "Si", "Si", "Si", "Si", "Si", "Si", "Si", "Si", "Si", "Si", "Si", "Si", "Si", "Si", "Si", "Si", "Si", "Si", "Si", "Si", "Si", "Si", "Si", "Si", "Si", "Si", "Si", "Si", "Si", "Si", "Si", "Si", "Si", "Si", "Si", "Si", "Si", "Si", "Si", "Si", "Si", "Si", "Si", "Si", "Si", "Si", "Si", "Si", "Si", "Si", "Si", "Si", "Si", "Si", "Si", "Mg", "Mg", "Mg", "Mg", "Si", "Mg", "Ga", "Mg", "Mg", "Mg", "Ga", "Ga", "Ga", "Ga", "Mg", "Mg", "Mg", "Mg", "Mg", "Mg", "Mg", "Mg", "Ga", "Ga", "Mg", "Mg", "Ga", "Ga", "Mg", "Mg", "Mg", "Mg", "Mg", "Mg", "Mg", "Mg", "Ga", "Ga", "Mg", "Mg", "Ga", "Ga"], "cartesian_positions_angstrom": [[-9.279, 4.754, -16.626], [-1.472, 1.502, -16.204], [-13.986, 0.311, -16.025], [-6.218, 3.7, -15.994], [-14.405, 3.652, -15.881], [-6.704, 0.243, -15.905], [-3.813, 5.993, -15.92], [-11.372, 2.714, -15.656], [-4.183, 1.944, -15.643], [-11.815, 5.355, -15.323], [-9.518, 0.158, -14.19], [-15.289, 1.935, -13.874], [-5.688, 5.414, -13.846], [-3.145, 3.866, -13.797], [-0.185, 5.618, -13.716], [-8.38, 3.79, -13.72], [-2.744, 0.745, -13.47], [-12.677, 0.512, -13.382], [-5.807, 1.823, -13.424], [-12.963, 3.738, -13.3], [-9.574, 5.595, -11.636], [-1.91, 5.542, -11.499], [-11.54, 2.223, -11.494], [-7.687, 2.23, -11.504], [-15.358, 2.196, -11.429], [-3.835, 2.247, -11.42], [-5.766, 5.564, -11.434], [-13.523, 5.524, -11.36], [-9.61, 3.374, -10.7], [-11.514, 6.638, -10.655], [-7.708, 6.674, -10.64], [-1.894, 3.334, -10.615], [-3.831, 6.661, -10.608], [-5.786, 3.346, -10.59], [-0.032, 6.658, -10.551], [-13.448, 3.292, -10.516], [-9.609, 3.341, -8.304], [-11.522, 6.662, -8.276], [-7.691, 6.668, -8.27], [-1.917, 3.336, -8.248], [-3.834, 6.661, -8.244], [-5.766, 3.33, -8.236], [-0.004, 6.659, -8.209], [-13.452, 3.328, -8.183], [-9.607, 1.122, -7.481], [-7.695, 4.446, -7.475], [-11.516, 4.448, -7.467], [-5.766, 1.106, -7.468], [-13.448, 1.093, -7.458], [-3.84, 4.439, -7.462], [-1.922, 1.117, -7.455], [-0.001, 4.438, -7.447], [-5.77, 1.11, -5.104], [-7.693, 4.442, -5.104], [-1.923, 1.11, -5.104], [-3.846, 4.442, -5.104], [-13.462, 1.11, -5.104], [0.0, 4.442, -5.104], [-9.616, 1.11, -5.104], [-11.539, 4.442, -5.104], [-3.846, 2.221, -4.318], [-5.77, 5.552, -4.318], [0.0, 2.221, -4.318], [-1.923, 5.552, -4.318], [-11.539, 2.221, -4.318], [-13.462, 5.552, -4.318], [-7.693, 2.221, -4.318], [-9.616, 5.552, -4.318], [-3.846, 2.221, -1.963], [-5.77, 5.552, -1.963], [0.0, 2.221, -1.963], [-1.923, 5.552, -1.963], [-11.539, 2.221, -1.963], [-13.462, 5.552, -1.963], [-7.693, 2.221, -1.963], [-9.616, 5.552, -1.963], [-1.923, 3.331, -1.178], [-3.846, 0.0, -1.178], [-13.462, 3.331, -1.178], [0.0, 6.662, -1.178], [-9.616, 3.331, -1.178], [-11.539, 6.662, -1.178], [-5.77, 3.331, -1.178], [-7.693, 6.662, -1.178], [-1.923, 3.331, 1.178], [-3.846, 6.662, 1.178], [-13.462, 3.331, 1.178], [0.0, 6.662, 1.178], [-9.616, 3.331, 1.178], [-11.539, 6.662, 1.178], [-5.77, 3.331, 1.178], [-7.693, 6.662, 1.178], [0.0, 4.442, 1.963], [-1.923, 1.11, 1.963], [-11.539, 4.442, 1.963], [-13.462, 1.11, 1.963], [-7.693, 4.442, 1.963], [-9.616, 1.11, 1.963], [-3.846, 4.442, 1.963], [-5.77, 1.11, 1.963], [0.0, 4.442, 4.318], [-1.923, 1.11, 4.318], [-11.539, 4.442, 4.318], [-13.462, 1.11, 4.318], [-7.693, 4.442, 4.318], [-9.616, 1.11, 4.318], [-3.846, 4.442, 4.318], [-5.77, 1.11, 4.318], [-13.462, 5.552, 5.104], [0.0, 2.221, 5.104], [-9.616, 5.552, 5.104], [-11.539, 2.221, 5.104], [-5.77, 5.552, 5.104], [-7.693, 2.221, 5.104], [-1.923, 5.552, 5.104], [-3.846, 2.221, 5.104], [-1.954, 5.537, 7.455], [-13.479, 5.552, 7.453], [-15.392, 2.22, 7.46], [-11.526, 2.223, 7.456], [-9.617, 5.546, 7.461], [-5.787, 5.548, 7.468], [-7.683, 2.21, 7.466], [-3.846, 2.224, 7.478], [-0.038, 6.65, 8.205], [-13.454, 3.329, 8.217], [-11.548, 6.659, 8.221], [-3.869, 6.661, 8.246], [-9.597, 3.328, 8.242], [-5.774, 3.332, 8.267], [-1.915, 3.329, 8.282], [-7.706, 6.654, 8.27], [-0.075, 6.649, 10.546], [-13.418, 3.352, 10.565], [-3.874, 0.0, 10.606], [-11.55, -0.0, 10.578], [-9.569, 3.329, 10.598], [-5.768, 3.338, 10.642], [-1.902, 3.341, 10.668], [-7.741, 6.649, 10.647], [-13.54, 1.104, 11.313], [-15.303, 4.463, 11.448], [-11.472, 4.436, 11.434], [-1.962, 1.104, 11.486], [-3.839, 4.451, 11.488], [-5.812, 1.09, 11.455], [-9.651, 1.126, 11.488], [-7.688, 4.445, 11.546], [-11.892, 6.285, 13.436], [-3.934, 1.507, 13.469], [-6.888, 2.554, 13.558], [-12.344, 2.923, 13.567], [-14.278, 1.01, 13.561], [-0.906, 2.931, 13.759], [-14.523, 5.128, 13.812], [-9.392, 4.334, 13.823], [-6.516, 6.094, 13.9], [-1.436, 6.522, 13.938], [-3.779, 4.514, 13.932], [-9.608, 1.356, 13.953], [-12.835, 4.61, 15.677], [-5.426, 1.306, 15.757], [-5.745, 3.948, 16.008], [-2.947, 2.866, 16.04], [-10.434, 6.275, 16.034], [-13.406, 0.55, 16.021], [-3.416, 6.215, 16.144], [-10.849, 2.857, 16.159], [-8.044, 1.761, 16.35], [-0.298, 5.069, 16.529], [-0.823, 1.147, 16.688], [-8.455, 4.479, 16.756], [-6.43, 6.253, 17.59], [-13.98, 2.899, 17.482], [-11.714, 1.167, 18.207], [-4.086, 4.527, 18.254], [-12.242, 5.187, 18.473], [-4.605, 1.848, 18.492], [-9.328, 6.226, 18.842], [-1.61, 2.816, 18.773], [-9.646, 2.891, 18.939], [-2.051, 6.281, 18.937], [-6.725, 3.926, 19.426], [-14.471, 0.568, 19.261], [-7.245, 1.268, 19.642], [-14.985, 4.553, 19.477], [-5.02, 6.22, 20.34], [-12.609, 2.825, 20.206], [-2.83, 1.231, 21.258], [-10.558, 4.598, 21.015]]}, "structure_relaxed_in_r2scan": {"lattice_angstrom": [[0.0, 6.662, 0.0], [-15.386, 0.0, 0.0], [5.879, -0.804, 37.577]], "species": ["Mg", "Mg", "Mg", "Mg", "Mg", "Mg", "Mg", "Mg", "Ga", "Ga", "Mg", "Ga", "Ga", "Mg", "Mg", "Mg", "Mg", "Mg", "Mg", "Mg", "Si", "Si", "Si", "Si", "Si", "Si", "Si", "Si", "Si", "Si", "Si", "Si", "Si", "Si", "Si", "Si", "Si", "Si", "Si", "Si", "Si", "Si", "Si", "Si", "Si", "Si", "Si", "Si", "Si", "Si", "Si", "Si", "Si", "Si", "Si", "Si", "Si", "Si", "Si", "Si", "Si", "Si", "Si", "Si", "Si", "Si", "Si", "Si", "Si", "Si", "Si", "Si", "Si", "Si", "Si", "Si", "Si", "Si", "Si", "Si", "Si", "Si", "Si", "Si", "Si", "Si", "Si", "Si", "Si", "Si", "Si", "Si", "Si", "Si", "Si", "Si", "Si", "Si", "Si", "Si", "Si", "Si", "Si", "Si", "Si", "Si", "Si", "Si", "Si", "Si", "Si", "Si", "Si", "Si", "Si", "Si", "Si", "Si", "Si", "Si", "Si", "Si", "Si", "Si", "Si", "Si", "Si", "Si", "Si", "Si", "Si", "Si", "Si", "Si", "Si", "Si", "Si", "Si", "Si", "Si", "Si", "Si", "Si", "Si", "Si", "Si", "Si", "Si", "Mg", "Mg", "Mg", "Mg", "Si", "Mg", "Ga", "Mg", "Mg", "Mg", "Ga", "Ga", "Ga", "Ga", "Mg", "Mg", "Mg", "Mg", "Mg", "Mg", "Mg", "Mg", "Ga", "Ga", "Mg", "Mg", "Ga", "Ga", "Mg", "Mg", "Mg", "Mg", "Mg", "Mg", "Mg", "Mg", "Ga", "Ga", "Mg", "Mg", "Ga", "Ga"], "cartesian_positions_angstrom": [[-9.265, 4.733, -16.6], [-1.482, 1.467, -16.203], [-13.985, 0.314, -16.013], [-6.234, 3.682, -15.999], [-14.411, 3.618, -15.861], [-6.719, 0.203, -15.873], [-3.797, 5.973, -15.942], [-11.397, 2.684, -15.628], [-4.188, 1.931, -15.603], [-11.848, 5.32, -15.299], [-9.546, 0.08, -14.232], [-15.369, 1.964, -13.867], [-5.56, 5.404, -13.846], [-3.082, 3.825, -13.81], [-0.194, 5.643, -13.714], [-8.367, 3.806, -13.735], [-2.772, 0.721, -13.439], [-12.733, 0.506, -13.37], [-5.786, 1.89, -13.398], [-13.006, 3.744, -13.288], [-9.577, 5.608, -11.618], [-1.907, 5.547, -11.475], [-11.558, 2.227, -11.488], [-7.677, 2.245, -11.474], [-15.375, 2.201, -11.422], [-3.837, 2.264, -11.386], [-5.755, 5.577, -11.425], [-13.542, 5.528, -11.338], [-9.617, 3.381, -10.725], [-11.522, 6.64, -10.66], [-7.7, 6.681, -10.645], [-1.896, 3.341, -10.598], [-3.83, 6.672, -10.6], [-5.782, 3.362, -10.571], [-0.041, 6.67, -10.537], [-13.466, 3.289, -10.513], [-9.612, 3.342, -8.32], [-11.521, 6.664, -8.279], [-7.691, 6.674, -8.277], [-1.918, 3.341, -8.24], [-3.834, 6.665, -8.241], [-5.77, 3.338, -8.226], [-0.007, 6.667, -8.2], [-13.455, 3.33, -8.18], [-9.608, 1.124, -7.484], [-7.703, 4.451, -7.476], [-11.514, 4.446, -7.471], [-5.769, 1.108, -7.467], [-13.447, 1.095, -7.458], [-3.843, 4.444, -7.458], [-1.925, 1.12, -7.45], [-0.003, 4.441, -7.444], [-5.77, 1.11, -5.104], [-7.693, 4.442, -5.104], [-1.923, 1.11, -5.104], [-3.846, 4.442, -5.104], [-13.462, 1.11, -5.104], [0.0, 4.442, -5.104], [-9.616, 1.11, -5.104], [-11.539, 4.442, -5.104], [-3.846, 2.221, -4.318], [-5.77, 5.552, -4.318], [0.0, 2.221, -4.318], [-1.923, 5.552, -4.318], [-11.539, 2.221, -4.318], [-13.462, 5.552, -4.318], [-7.693, 2.221, -4.318], [-9.616, 5.552, -4.318], [-3.846, 2.221, -1.963], [-5.77, 5.552, -1.963], [0.0, 2.221, -1.963], [-1.923, 5.552, -1.963], [-11.539, 2.221, -1.963], [-13.462, 5.552, -1.963], [-7.693, 2.221, -1.963], [-9.616, 5.552, -1.963], [-1.923, 3.331, -1.178], [-3.846, 0.0, -1.178], [-13.462, 3.331, -1.178], [0.0, 6.662, -1.178], [-9.616, 3.331, -1.178], [-11.539, 6.662, -1.178], [-5.77, 3.331, -1.178], [-7.693, 6.662, -1.178], [-1.923, 3.331, 1.178], [-3.846, 6.662, 1.178], [-13.462, 3.331, 1.178], [0.0, 6.662, 1.178], [-9.616, 3.331, 1.178], [-11.539, 6.662, 1.178], [-5.77, 3.331, 1.178], [-7.693, 6.662, 1.178], [0.0, 4.442, 1.963], [-1.923, 1.11, 1.963], [-11.539, 4.442, 1.963], [-13.462, 1.11, 1.963], [-7.693, 4.442, 1.963], [-9.616, 1.11, 1.963], [-3.846, 4.442, 1.963], [-5.77, 1.11, 1.963], [0.0, 4.442, 4.318], [-1.923, 1.11, 4.318], [-11.539, 4.442, 4.318], [-13.462, 1.11, 4.318], [-7.693, 4.442, 4.318], [-9.616, 1.11, 4.318], [-3.846, 4.442, 4.318], [-5.77, 1.11, 4.318], [-13.462, 5.552, 5.104], [0.0, 2.221, 5.104], [-9.616, 5.552, 5.104], [-11.539, 2.221, 5.104], [-5.77, 5.552, 5.104], [-7.693, 2.221, 5.104], [-1.923, 5.552, 5.104], [-3.846, 2.221, 5.104], [-1.955, 5.531, 7.455], [-13.477, 5.548, 7.453], [-15.39, 2.217, 7.461], [-11.52, 2.221, 7.453], [-9.615, 5.547, 7.458], [-5.785, 5.552, 7.466], [-7.68, 2.209, 7.465], [-3.845, 2.228, 7.483], [-0.039, 6.643, 8.201], [-13.449, 3.32, 8.213], [-11.546, 6.656, 8.215], [-3.864, 6.659, 8.246], [-9.594, 3.323, 8.24], [-5.775, 3.338, 8.272], [-1.91, 3.322, 8.293], [-7.706, 6.653, 8.272], [-0.069, 6.632, 10.54], [-13.412, 3.348, 10.558], [-3.863, -0.014, 10.602], [-11.536, -0.005, 10.566], [-9.563, 3.321, 10.593], [-5.762, 3.339, 10.644], [-1.894, 3.33, 10.683], [-7.738, 6.648, 10.644], [-13.532, 1.09, 11.286], [-15.289, 4.45, 11.454], [-11.459, 4.428, 11.424], [-1.95, 1.082, 11.485], [-3.83, 4.441, 11.492], [-5.799, 1.084, 11.431], [-9.646, 1.123, 11.489], [-7.692, 4.444, 11.54], [-11.871, 6.286, 13.435], [-3.949, 1.458, 13.469], [-6.862, 2.564, 13.545], [-12.322, 2.928, 13.578], [-14.268, 1.022, 13.531], [-0.89, 2.932, 13.838], [-14.496, 5.11, 13.822], [-9.389, 4.294, 13.839], [-6.604, 6.115, 13.953], [-1.427, 6.499, 13.958], [-3.858, 4.502, 13.943], [-9.523, 1.3, 13.951], [-12.776, 4.618, 15.675], [-5.435, 1.309, 15.749], [-5.749, 3.968, 16.021], [-2.982, 2.866, 16.053], [-10.424, 6.288, 16.03], [-13.412, 0.542, 16.01], [-3.428, 6.231, 16.16], [-10.844, 2.829, 16.164], [-8.03, 1.775, 16.349], [-0.32, 5.091, 16.554], [-0.828, 1.2, 16.666], [-8.445, 4.49, 16.739], [-6.429, 6.277, 17.61], [-13.964, 2.909, 17.438], [-11.748, 1.166, 18.184], [-4.077, 4.558, 18.282], [-12.251, 5.18, 18.452], [-4.612, 1.875, 18.492], [-9.334, 6.256, 18.841], [-1.626, 2.853, 18.748], [-9.645, 2.871, 18.93], [-2.063, 6.307, 18.954], [-6.723, 3.966, 19.449], [-14.468, 0.594, 19.254], [-7.204, 1.307, 19.64], [-15.006, 4.575, 19.42], [-5.011, 6.237, 20.357], [-12.596, 2.83, 20.172], [-2.857, 1.242, 21.297], [-10.546, 4.592, 21.014]]}}], "run_times": ["structure search with the learned potential PET-MAD, 2 runs (160 to 190 atoms): 626 to 792 s each on 16 vCPUs (Intel Xeon).", "r²SCAN relaxation in our DFT code, 2 runs (160 to 190 atoms): 113 to 165 s each on 16 vCPUs (AMD EPYC).", "r²SCAN single point in our DFT code (160 atoms): 268 s on 16 vCPUs (AMD EPYC).", "r²SCAN single point in our DFT code (190 atoms): 155 s on 16 vCPUs (AMD EPYC)."]}